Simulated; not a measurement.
{"formula": "BaAg2ZnF6", "space_group": "P2_1/c", "property": "refractive index and optical absorption", "method": {"name": "r²SCAN by independent particles, moved to HSE06's gap, without excitons, local fields, phonons or spin–orbit coupling", "program": "dft", "known_error": "In our tests on 54 crystals with direct gaps over 1.2 eV, it missed the refractive index measured below the gap by 3% on average, while Abbe numbers were about a quarter too high, and absorption near the edge was often only half the measured."}, "notes": ["The onsets share the error of HSE06's gap. In our tests on 80 compounds of Cu or Ag, HSE06 missed the measured gap by 0.35 eV on average, and was usually too narrow.", "The remaining notes are on the crystal's structure and ground state.", "r²SCAN puts Cu's and Ag's filled d levels too high, so such a compound's gap is typically 1 to 2 eV too narrow, and can close."], "caution": "Some of these results are doubtful; see the notes after them.", "values": {"refractive_index_at_long_wavelengths": 1.61, "electronic_permittivity": 2.6, "refractive_index_at_589_nm": 1.63, "refractive_index_at_589_nm_by_polarisation": {"at 18° from c": 1.62, "at 17° from a": 1.63, "along b": 1.64}, "birefringence_at_long_wavelengths": 0.015, "birefringence_at_589_nm": 0.017, "abbe_number": 54, "onset_of_direct_absorption_at_1_per_μm_eV": 4.68, "onset_above_band_gap_eV": 0.78, "onset_of_direct_absorption_at_10_per_μm_eV": 6.67, "direct_absorption_at_589_nm_per_μm": 0, "efficiency_of_an_ideal_solar_cell_0.5_μm_thick_by_direct_absorption_percent": 0.0}, "structure": {"cell": {"a": 5.842, "b": 6.276, "c": 10.289, "beta": 125.13}, "sites": [["Ag", "4e", 0.2511, 0.0465, 0.7372], ["Ba", "2a", 0, 0, 0], ["Zn", "2d", 0.5, 0, 0.5], ["F", "4e", 0.1576, 0.1099, 0.2863], ["F", "4e", 0.2487, 0.6525, 0.0383], ["F", "4e", 0.4526, 0.2345, 0.1038]], "relaxed_in": "r²SCAN", "starting_structure": "a calculated one from the Alexandria database"}, "ground_state": {"method": "r²SCAN", "program": "dft", "energy_above_hull_meV_per_atom": 77, "magnetic_order": "none"}, "notes_on_the_results": {"notes": ["Every transition is moved up by 1.46 eV, which makes the least direct gap 4.01 eV, as in HSE06. The band gap in HSE06 is 3.90 eV, and without phonons nothing is absorbed between the two.", "The transition across r²SCAN's least direct gap, at Γ, is weak: its Kane energy 2|p|²/m is 0.02 eV, as a mean over polarisations. That is summed over the 2 transitions within about 0.03 eV of the lowest. The first transition at that point whose mean Kane energy is 1 eV or more lies 2.48 eV higher.", "Direct absorption that is under 1 per μm, but can still matter in a thick piece, begins at the least direct gap of 4.01 eV.", "Some polarisation reaches 1 per μm at 4.57 eV, and at 4.94 eV all of them do, a spread of 0.38 eV. The first polarisation lies at 8° from a and the last nearly perpendicular to the ab plane, 86° apart.", "Up to 11 eV, the mean ε₂, smoothed by 0.1 eV, has a peak of 2.0 at 9.2 eV.", "Spin–orbit coupling, which is left out, narrows the band gap by 0.06 eV, and may move the onsets by as much."]}, "run_times": {"this_property": ["HSE06 single point with band energies (20 atoms, 36 k-points, bands at 6 k-points): 27 s on 16 vCPUs (AMD EPYC).", "r²SCAN single point with independent-particle optics (20 atoms, 60 k-points, 177 bands, k·p interpolation between the k-points): 1.8 min on 4 vCPUs (AMD EPYC).", "r²SCAN single point with independent-particle optics (20 atoms, 60 k-points, 1 k-point for the optics, 43 empty bands): 34 s on 4 vCPUs (AMD EPYC).", "Together these used 17 vCPU-minutes."]}}